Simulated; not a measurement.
{"material": "amorphous Ge₁₆Sb₁₆Se₆₈", "family": "infrared chalcogenide glasses", "design": {"base": "Se", "second": "Sb", "second_percent": 16, "third": "Ge", "third_percent": 16, "fourth": null, "fourth_percent": 0}, "nominal_atomic_percent": {"Ge": 16.0, "Sb": 16.0, "Se": 68.0}, "method": "One cell of this glass, which learned potentials quenched from the melt and DFT then relaxed. One cell's values scatter about the glass's. The melts were cooled under a load, which was chosen to bring six trial glasses near their measured densities. So fast a quench leaves more disorder than a real glass has, and the composition may really crystallise or unmix. VASP then calculated the cells in r²SCAN+rVV10 at one k-point, without spin. A cell counts as relaxed if no force is over 0.15 eV/Å. A learned potential proposes how the ions follow a strain or a field, and directions in which it slides are pinned. That can leave one cell's modulus a fifth too high. The moduli are Voigt's averages, an upper bound. Neighbours are counted within 0.4 Å of the sum of their covalent radii but not across four-membered rings, and their means are over the atoms. The mean bond length averages each kind of bond's median. The formation energy is from the elements' crystals and molecules, whose runs had their own cutoff and k-meshes, with no correction. The electrons' responses are plain r²SCAN's. The spectrum is of independent electrons on a finer mesh, with the empty bands raised by HSE06's shift. Tauc's line is fitted where α is 100,000 to 400,000 per cm. The index is at 1550 nm, from that spectrum alone. The index leaves out the defects' absorption, below the Tauc gap or under 0.25 eV in r²SCAN. A nearly gapless cell's index can be a fifth from the others'.", "check_against_measurements": {"summary": "Against measurements on chalcogenide films and glasses, this method's mean error, and its root-mean-square error in a change, were: density 3% low and 4% (32 cases, and 1 with no value); Young's modulus 14% low and 20% (32 cases); index 7% high and 11% (18 cases); dielectric constant κ 4% high and 24% (8 cases, and 2 with no value); Tauc gap 22% low and 29% (27 cases). Over amorphous materials of all sorts, they were 1% high and 2% for 50 bond lengths, and 1% high and 13% for 53 coordination numbers. Between like materials the Tauc gap did no better than predicting no change. There were too few cases to judge dielectric constant κ. No formation energy or thermal conductivity was compared.", "properties": {"density": {"bar": "met", "least_change_taken_as_resolved": "10%"}, "Young's modulus": {"bar": "missed, with an error in a change of 20%, against a bar of 13% and 44% for predicting no change", "least_change_taken_as_resolved": "22%"}, "refractive index": {"bar": "missed, with an error in a change of 11%, against a bar of 3.5% and 22% for predicting no change", "least_change_taken_as_resolved": "13%"}, "mean bond length": {"bar": "missed, with an error in a change of 2.7% among films, against a bar of 2% and 22% for predicting no change", "least_change_taken_as_resolved": "4%"}, "mean coordination number": {"bar": "missed, with an error in a change of 13% (15% among films), against a bar of 10% and 69% for predicting no change", "least_change_taken_as_resolved": "17%"}}, "failed": {"Tauc gap, between like materials": "an error in a change of 29%, against a bar of 9% and 24% for predicting no change"}}, "atoms_in_the_cell": {"Ge": 16, "Sb": 16, "Se": 68}, "density_g_per_cm3": 4.626, "youngs_modulus_gpa": 19.405, "mean_coordination": 2.52, "mean_bond_length_angstrom": 2.48, "formation_energy_ev_per_atom": -0.167, "static_dielectric_constant": 13.651, "refractive_index": 2.783, "tauc_gap_ev": 1.57, "bulk_modulus_gpa": 13.095, "shear_modulus_gpa": 7.743, "electronic_dielectric_constant": 7.457, "hse06_gap_between_levels_at_gamma_ev": 1.611, "failures": [], "structure_from_the_learned_potential": {"cubic_cell_side_angstrom": 14.428, "positions_angstrom": {"Ge": [[1.935, 8.572, 7.523], [14.337, 13.878, 6.323], [9.709, 11.889, 2.465], [12.49, 6.694, 12.62], [2.128, 6.118, 4.905], [6.848, 5.857, 9.967], [9.882, 8.874, 6.979], [7.889, 0.139, 8.747], [7.272, 5.331, 2.442], [12.042, 3.976, 11.179], [9.853, 8.359, 10.585], [13.254, 1.966, 4.009], [2.317, 2.832, 3.661], [7.045, 11.935, 6.391], [1.215, 8.164, 11.926], [5.457, 2.767, 8.901]], "Sb": [[8.327, 5.107, 13.552], [10.963, 0.586, 12.165], [14.068, 7.04, 2.988], [0.076, 0.055, 13.087], [2.468, 1.289, 8.651], [2.469, 14.102, 1.656], [10.95, 2.31, 7.067], [6.162, 11.32, 3.292], [9.996, 11.521, 13.597], [1.968, 9.988, 1.787], [11.709, 11.712, 5.302], [9.748, 5.943, 5.34], [3.951, 0.769, 12.419], [1.785, 11.553, 12.645], [6.041, 9.544, 11.287], [0.752, 11.341, 8.973]], "Se": [[10.278, 13.475, 4.156], [7.805, 1.761, 2.747], [6.499, 7.709, 13.083], [4.702, 1.095, 1.39], [7.244, 3.613, 4.118], [3.052, 9.28, 12.962], [6.091, 4.862, 0.486], [10.229, 2.819, 10.341], [8.468, 1.249, 6.744], [10.715, 4.837, 7.499], [0.088, 9.531, 3.524], [12.709, 1.401, 14.286], [6.225, 7.103, 3.691], [7.156, 8.996, 0.534], [3.388, 7.934, 5.765], [14.062, 12.79, 4.169], [13.325, 14.419, 2.59], [6.298, 12.794, 8.451], [14.219, 1.805, 6.204], [5.613, 10.241, 5.637], [3.095, 13.84, 10.347], [8.072, 7.415, 6.789], [12.706, 6.091, 10.338], [14.09, 9.612, 11.021], [12.064, 12.516, 12.308], [14.281, 6.309, 5.506], [3.855, 12.844, 13.769], [11.745, 4.617, 13.48], [8.508, 10.082, 3.369], [9.718, 13.477, 9.911], [6.81, 13.489, 4.647], [8.515, 13.497, 11.956], [13.488, 0.671, 10.643], [8.803, 2.416, 13.719], [12.401, 13.061, 7.459], [1.076, 6.609, 8.607], [5.354, 8.382, 1.932], [1.948, 13.13, 7.103], [3.078, 4.073, 5.558], [1.796, 1.945, 13.311], [11.231, 8.123, 5.171], [10.881, 8.447, 12.766], [3.735, 3.209, 1.768], [9.333, 11.221, 7.0], [0.32, 11.355, 0.351], [14.079, 2.928, 10.508], [9.674, 2.22, 1.452], [0.081, 7.119, 13.781], [6.157, 4.583, 11.776], [11.542, 10.991, 1.334], [8.451, 10.222, 10.555], [3.554, 3.201, 10.225], [11.067, 2.761, 4.39], [2.271, 6.48, 10.588], [2.142, 6.377, 2.53], [9.414, 5.802, 1.696], [5.608, 7.82, 9.431], [9.191, 6.112, 10.348], [0.146, 3.513, 2.818], [14.427, 9.852, 6.981], [11.399, 8.839, 8.812], [3.039, 11.981, 3.127], [8.506, 13.064, 0.812], [6.501, 4.655, 7.93], [3.054, 10.093, 8.942], [6.898, 1.543, 10.366], [2.466, 0.588, 4.201], [4.607, 1.423, 7.154]]}}, "structure_relaxed_by_dft": {"cubic_cell_side_angstrom": 14.492, "positions_angstrom": {"Ge": [[1.959, 8.621, 7.599], [14.445, 13.879, 6.341], [10.007, 12.198, 2.368], [12.56, 6.793, 12.759], [2.052, 6.223, 4.965], [6.852, 5.906, 10.082], [9.913, 8.839, 7.034], [7.879, 0.087, 8.748], [7.157, 4.99, 2.587], [12.309, 3.945, 11.434], [9.936, 8.294, 10.592], [13.286, 1.962, 4.15], [2.208, 2.942, 3.612], [7.165, 11.988, 6.329], [1.26, 8.315, 12.014], [5.445, 2.741, 8.977]], "Sb": [[8.268, 5.096, 13.432], [10.634, 0.67, 12.437], [14.022, 7.149, 3.046], [14.405, 14.395, 12.776], [2.481, 1.046, 8.558], [2.381, 14.069, 1.669], [10.961, 2.157, 7.192], [6.292, 11.417, 3.217], [10.102, 11.654, 13.588], [2.006, 10.069, 1.839], [11.725, 11.685, 5.352], [9.494, 5.753, 5.78], [4.002, 0.946, 12.188], [2.108, 11.739, 12.825], [6.203, 9.684, 11.428], [0.778, 11.358, 9.133]], "Se": [[10.485, 13.597, 4.234], [6.458, 1.52, 2.23], [6.646, 7.816, 13.181], [4.345, 1.734, 0.951], [6.349, 3.105, 3.879], [3.15, 9.329, 13.095], [6.137, 5.045, 0.501], [10.48, 2.755, 10.623], [8.472, 1.299, 6.784], [10.884, 4.702, 7.694], [0.07, 9.623, 3.509], [12.743, 1.449, 13.976], [6.785, 7.075, 3.773], [7.539, 8.973, 0.59], [3.412, 7.958, 5.839], [14.155, 12.813, 4.183], [13.562, 0.037, 2.694], [6.305, 12.799, 8.365], [14.326, 1.748, 6.281], [5.828, 10.237, 5.522], [3.315, 13.786, 10.3], [8.035, 7.447, 7.176], [12.771, 6.101, 10.516], [14.193, 9.77, 11.08], [11.98, 12.636, 12.131], [14.26, 6.43, 5.554], [4.089, 13.018, 13.944], [11.969, 4.691, 13.705], [8.723, 10.361, 3.156], [9.69, 13.563, 9.94], [6.925, 13.567, 4.603], [8.27, 13.291, 11.821], [13.81, 0.739, 10.308], [8.664, 2.429, 13.887], [12.536, 13.005, 7.494], [1.04, 6.688, 8.695], [5.788, 8.373, 2.083], [2.063, 13.21, 7.071], [2.963, 4.132, 5.537], [1.767, 1.715, 13.323], [10.934, 7.862, 5.099], [10.905, 8.513, 12.785], [3.393, 3.733, 1.668], [9.45, 11.215, 7.066], [0.517, 11.656, 0.411], [14.314, 2.995, 10.542], [9.755, 2.622, 1.535], [0.046, 7.443, 13.905], [6.217, 4.501, 11.895], [11.766, 11.143, 1.26], [8.563, 10.174, 10.465], [3.538, 3.109, 10.347], [11.081, 2.682, 4.557], [2.222, 6.565, 10.683], [2.038, 6.493, 2.579], [9.532, 4.889, 2.093], [5.521, 7.837, 9.748], [9.203, 6.019, 10.458], [14.483, 3.523, 2.854], [0.076, 9.976, 7.036], [11.504, 8.725, 8.806], [3.066, 12.04, 3.222], [9.033, 13.554, 0.683], [6.318, 4.761, 8.052], [3.092, 10.12, 9.04], [6.946, 1.527, 10.381], [2.72, 0.733, 4.102], [4.667, 1.456, 7.159]]}}, "run_times": ["melt and quench on a learned NEP in LAMMPS, and an anneal on PET-MAD-S 1.6, 6 runs (100 atoms): 683 to 1,050 s each on 4 vCPUs (AMD EPYC, Intel Xeon).", "r²SCAN+rVV10 relaxation in VASP, 6 runs (100 atoms): 631 to 5,001 s each on 16 vCPUs (AMD EPYC, Intel Xeon).", "r²SCAN response to a field in VASP, with no result: 101 s on 16 vCPUs (AMD EPYC).", "r²SCAN+rVV10 elastic constants in VASP, 6 runs (100 atoms): 902 to 1,855 s each on 16 vCPUs (AMD EPYC, Intel Xeon).", "HSE06 levels in VASP, 4 runs (100 atoms): 187 to 274 s each on 16 vCPUs (AMD EPYC).", "r²SCAN optical spectrum in VASP, 4 runs (100 atoms): 440 to 1,017 s each on 16 vCPUs (AMD EPYC, Intel Xeon).", "r²SCAN response to a field in VASP, 3 runs (100 atoms): 1,419 to 2,109 s each on 16 vCPUs (AMD EPYC).", "r²SCAN+rVV10 force constants in VASP, 3 runs (100 atoms): 590 to 809 s each on 16 vCPUs (AMD EPYC)."]}